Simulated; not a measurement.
{"formula": "Tb(HCO2)3", "space_group": "R3m", "property": "spontaneous polarisation and its reversal", "method": {"name": "r²SCAN, with a search for a non-polar structure from which the Berry phase could be followed, at 0 K", "program": "Our DFT code, with our own scripts for that search", "known_error": "In our tests on eight crystals a second program repeated the reference's energy within about 4 meV per atom, but those references all had sound paths to their crystals, and lay less than 200 meV per atom above them."}, "notes": ["The reference was relaxed with its symmetry held, and is given with its own axes, origin and order of sites.", "References were sought only in the crystal's primitive cell. An antipolar order that needs a larger cell wasn't tried, and could lie far lower, even below the crystal.", "The remaining notes are on the crystal's structure and ground state.", "Tb is calculated as trivalent, with its 4f electrons held in the core, so their moment and levels are left out. Its PAW file is pslibrary's, regenerated with an added f projector that was set by agreement with VASP.", "Tb's filled 4f level can really lie above the anions' bands, and narrow the gap greatly.", "The gap in r²SCAN is usually too narrow, unless a real 4f level lies inside it."], "caution": "Some of these results are doubtful; see the notes after them.", "values": {"spontaneous_polarisation_μC_per_cm2": null, "switching_barrier_upper_bound_meV_per_atom": null, "polar_well_depth_upper_bound_meV_per_atom": null, "ideal_switching_field_upper_bound_MV_per_cm": null, "reference_energy_above_the_crystal_meV_per_atom": 1081, "reference_structure": {"space_group": "R-3m", "cell": {"a": 11.463, "c": 4.789}, "sites": [["Tb", "3a", 0, 0, 0], ["H", "9e", 0.5, 0, 0], ["C", "9d", 0.5, 0, 0.5], ["O", "18h", 0.1081, 0.8919, 0.8182]]}}, "structure": {"cell": {"a": 10.377, "c": 3.968}, "sites": [["Tb", "3a", 0, 0, 0], ["H", "9b", 0.1614, 0.8386, 0.4752], ["C", "9b", 0.1797, 0.8203, 0.212], ["O", "9b", 0.1317, 0.8683, 0.9836], ["O", "9b", 0.2493, 0.7507, 0.1608]], "relaxed_in": "r²SCAN", "starting_structure": "a calculated one from the Materials Project"}, "ground_state": {"method": "r²SCAN", "program": "our DFT code", "energy_above_hull_meV_per_atom": 128, "magnetic_order_without_4f_moments": "none"}, "notes_on_the_results": {"notes": ["No polarisation or barrier is given. The reference is a non-polar structure halfway to the reversed crystal, but it has no gap, or one under 0.15 eV, in r²SCAN (whose gaps are usually too narrow). Each atom is taken straight to a nearby place of its kind in the reversed copy, so routes on which a group turns far, and most on which layers slide, aren't tried.", "The reference lies so high that it says little of how firmly the crystal is polar, and no depth is given for the polar well."]}, "run_times": {"this_property": ["Our DFT code, r²SCAN relaxation, 3 runs (13 atoms): from 13 s (4×4×4 k-mesh, 5 steps) to 28 s (112 k-points, 17 steps) on 4 vCPUs (AMD EPYC), summing to 69 s.", "Our DFT code, r²SCAN relaxation, 3 runs (13 atoms): from 6 s (224 k-points, 2 steps) to 12 s (250 k-points, 6 steps) on 16 vCPUs (AMD EPYC), summing to 28 s.", "Together these used 12 vCPU-minutes."]}}